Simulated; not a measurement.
{"formula": "TaC", "space_group": "Fm-3m", "property": "relaxed structure and ground state", "method": {"name": "LDA", "program": "dft", "in_general": "The crystal is relaxed with density functional theory in a plane-wave PAW code, using LDA, the local density approximation, with spin. DFT starts from a learned potential's guess (PET-MAD or PET-OMat) where that lies near the starting structure, and from the starting structure too where the guess goes far. A few collinear magnetic orders are tried wherever a moment survives, and the relaxation keeps the starting symmetry unless such an order lowers it. All this is at 0 K, for perfectly ordered crystals, without zero-point energy, spin–orbit coupling, a Hubbard U or long-range dispersion forces.", "caveats": ["Its PAW files were made for PBE, and in tests two programs' LDA formation energies typically differed by 0.01 eV per atom, and by 0.02 in oxides."]}, "values": {"volume_Å3_per_atom": 10.75, "density_g_per_cm3": 14.91, "formation_energy_eV_per_atom": -0.689, "band_gap_eV": 0.0, "magnetic_order": "none"}, "structure": {"cell": {"a": 4.414}, "sites": [["Ta", "4a", 0, 0, 0], ["C", "4b", 0.5, 0.5, 0.5]], "relaxed_in": "LDA", "starting_structure": "a measured one from the Crystallography Open Database", "before_relaxation": {"space_group": "Fm-3m", "cell": {"a": 4.454}, "sites": [["Ta", "4a", 0, 0, 0], ["C", "4b", 0.5, 0.5, 0.5]]}}, "measured": ["Measured at an unlisted temperature: a = 4.454 Å (Wyckoff, Crystal Structures, volume 1, 1963; COD 9008731). The relaxed volume is 2.7% smaller."], "notes_on_the_results": {"notes": ["Relaxed TaC: space group Fm-3m, 2 atoms in the primitive cell, 10.75 Å³ per atom, 14.91 g/cm³", "Neighbours: Ta has 6 C at 2.21 Å and 12 Ta at 3.12 Å [TaC₆ octahedron]. C has 6 Ta at 2.21 Å.", "Formation energy: −0.689 eV per atom, from bcc Ta (space group Im-3m) and graphite (space group P6_3/mmc).", "Magnetism: no moments. No lower state came from starting with parallel spins.", "Band gap (LDA): none, so it is a metal. The density of states at the Fermi level, averaged over about 0.1 eV, is 0.31 per eV per atom."]}, "run_times": {"this_calculation": ["LDA single point, 4 runs (2 atoms): from 1 s (432 k-points, spin-polarised) to 2 s (14×14×14 k-mesh, spin-polarised, light settings) on 4 vCPUs (AMD EPYC), summing to 5 s.", "LDA relaxation, 2 runs (2 atoms): 4 s (16×16×16 k-mesh, 5 steps) and 5 s (21×21×21 k-mesh, 4 steps) on 4 vCPUs (AMD EPYC).", "LDA single point with band energies (2 atoms, 2,000 k-points, bands at 298 k-points): 2 s on 4 vCPUs (AMD EPYC).", "Together these used 64 vCPU-seconds."]}}